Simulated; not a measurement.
{"formula": "CoFeAlS4", "space_group": "P4_122", "property": "Bader charges", "method": {"name": "r²SCAN, with Bader's analysis of the density", "program": "our DFT code", "known_error": "In our tests on over 100 crystals, our DFT code's and VASP's mean charges of an element differed by 0.01 e in the median, and by about 0.3 e at most, in perchlorates, where our DFT code's match a calculation with all the electrons."}, "notes": ["Sites are numbered by element in the order of the structure's list, and are given only where an element's atoms differ by 0.05 e or more.", "A Bader charge is not an oxidation state: in a salt it's usually smaller, and in an alloy it also counts how the atoms share the space.", "Our own script averages the atoms' charges, and gives any maximum of the density on a bond between two like atoms of a non-metal or metalloid to those atoms.", "The remaining notes are on the crystal's structure and ground state.", "r²SCAN's large moments can open a gap in a chalcogenide or pnictide of Fe, Co or Ni that is really a metal, as FeSe is, though a real gap may also be over twice as wide.", "r²SCAN can choose the wrong magnetic order, or give one to a crystal that really has none."], "structure": {"cell": {"a": 6.932, "c": 9.69}, "sites": [["Co", "4a", 0, 0.244, 0], ["Fe", "4c", 0.2494, 0.2494, 0.375], ["Al", "4b", 0.5, 0.2419, 0], ["S", "8d", 0.0182, 0.2363, 0.7643], ["S", "8d", 0.2403, 0.4728, 0.996]], "relaxed_in": "r²SCAN", "starting_structure": "a calculated one from the Open Quantum Materials Database"}, "values": {"mean_charges_e": {"Co": 0.83, "Fe": 1.09, "Al": 2.35, "S": -1.07}, "charges_of_unlike_sites_e": {"S1": -0.92, "S2": -1.21}, "mean_basin_volumes_Å3": {"Co": 9.3, "Fe": 13.0, "Al": 4.6, "S": 22.4}}, "ground_state": {"method": "r²SCAN", "program": "our DFT code", "energy_above_hull_meV_per_atom": 15, "magnetic_order": "antiferromagnetic"}, "run_times": {"this_property": ["Our DFT code, r²SCAN single point with Bader charges (56 atoms, 96 k-points, spin-polarised): 8.6 min on 16 vCPUs (AMD EPYC)."]}}